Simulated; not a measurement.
{"formula": "RbBSe3", "space_group": "P2_1/c", "property": "point defect", "of": {"defect": "Sb on Se's site", "site": ["Se", "4e", 0.4427, 0.6805, 0.6767]}, "method": {"name": "r²SCAN+rVV10 supercell at one k-point, searched from several starting structures in PBEsol, corrected for its size, and set against HSE06's band edges", "program": "VASP 6.6.1, with our DFT code for the band edges and the permittivity, and pydefect 0.10.1 for the correction", "known_error": "Twenty-four acceptors' levels were 0.26 eV from measured ones on average, and mostly too deep, and localised holes were up to 0.8 eV too deep; formation energies were 0.5 eV off for Schottky and Frenkel pairs, nearly all in halides, and a like calculation of neutral oxygen vacancies was 0.8 eV off."}, "notes": ["The remaining notes are on the crystal's structure and ground state.", "The gap in r²SCAN+rVV10 is typically 20 to 30% too narrow, by our tests."], "caution": "Some of these results are doubtful; see the notes after them.", "structure": {"cell": {"a": 7.211, "b": 12.312, "c": 6.169, "beta": 105.11}, "sites": [["Rb", "4e", 0.2437, 0.0764, 0.2948], ["B", "4e", 0.1982, 0.7294, 0.1789], ["Se", "4e", 0.0353, 0.6921, 0.8633], ["Se", "4e", 0.2969, 0.5872, 0.3384], ["Se", "4e", 0.4427, 0.6805, 0.6767]], "relaxed_in": "r²SCAN+rVV10", "starting_structure": "a measured one from the Crystallography Open Database"}, "values": {"host_band_gap_eV": 2.5, "stable_charges": [1, 0, -1], "transition_levels": [{"charges": "+1/0", "above_valence_band_eV": null, "below_conduction_band_eV": null}, {"charges": "0/-1", "above_valence_band_eV": 0.92, "below_conduction_band_eV": 1.58, "kind": "hole localised at the defect"}], "formation_energy_with_fermi_level_at_valence_band_top_eV": {"+1": 1.04, "0": 1.52, "-1": 2.44}, "formation_energy_with_fermi_level_in_mid_gap_eV": 1.19, "growth_for_these_energies": {"favours_the_defect": "most", "chemical_potentials_from_elements_at_0_K_eV": {"Sb": -0.53, "Se": -0.16}, "in_equilibrium_with": ["solid Rb₄B₉Se₉ from the Materials Project", "solid RbSbSe₂ from the Materials Project", "solid RbSb₂Se₄ from the Materials Project"]}, "unpaired_electrons": {"+1": 0, "0": 1, "-1": 0}}, "ground_state": {"method": "r²SCAN+rVV10", "program": "our DFT code", "energy_above_hull_meV_per_atom": 0, "magnetic_order": "none"}, "notes_on_the_results": {"notes": ["Charges from +1 to −1 were calculated, in a supercell of 60 atoms whose images lie 10.6 Å apart. There, at one mean-value k-point, away from Γ, VASP relaxed eleven defect structures with PBEsol, and then, with r²SCAN+rVV10, the best at each charge that the defect held. A relaxation stops, often at its first step in the second functional, once it is predicted to gain under 4 meV more in the first or 8 meV in the second, and that gain is counted. One that runs out of steps may have up to 50 meV left. The size correction (after Kumagai and Oba) uses a static permittivity of 6.1 to 9.7 by axis. Of three sites it is on the one that is lowest at a charge of −1, by 0.46 and 1.26 eV in PBEsol. Its other charges were started only there, and on another site its levels may differ.", "Aligned by the mean electrostatic potential, HSE06's valence-band top lies 0.33 eV below r²SCAN+rVV10's, and its conduction-band bottom 0.34 eV above r²SCAN+rVV10's, whose gap is 1.82 eV with the supercell's settings. Unless it is said below, a deep level stays put while those edges move, so its depth changes by that edge's shift.", "The level (+1/0) isn't settled, since if the localised hole comes out too deep, it comes out too near the valence band. The crossing (+1/−1) doesn't depend on that, and lies 0.70 eV above the valence-band top. At the level (0/−1) the hole is localised on a single Sb (one with 1 B and 2 Se neighbours). Its energy is taken from the orbital that it empties, in the distorted cell with that orbital filled, since r²SCAN would spread it out, and moves with the valence-band top from r²SCAN to HSE06. In our tests holes that spread this far over their neighbours came out 0.2 to 0.3 eV too deep in a cell of the usual size.", "At a charge of −1, it has 1 B at 2.29 Å and 2 Se at 2.59 to 2.69 Å, where Se had 1 B at 2.09 Å and 1 Se at 2.37 Å, and lies 0.3 Å off the site. At a charge of +1, it has 1 B at 2.27 Å and 2 Se at 2.57 to 2.73 Å, where Se had 1 B at 2.09 Å and 1 Se at 2.37 Å, and lies 0.4 Å off the site. At a charge of 0 the defect has the localised hole. 37% of its orbital is on one Sb, with 34% in all on three Se, up to 5.6 Å away. The Sb's bond to B, of 2.29 Å, shortens by 0.02 Å, and its 2 bonds to Se, of 2.59 to 2.69 Å, change by between −0.02 and +0.57 Å. The Sb moves 0.34 Å relative to those neighbours. A bond forms between two Se, which close from 3.10 to 2.44 Å.", "The following capture's numbers are only for information, and aren't settled, since the carrier is loosely trapped, and in GaN such a one's emission came out 0.8 eV too low. At a charge of 0 the defect can capture an electron from the conduction-band bottom, which frees 1.58 eV. The atoms then move, by 6.8 amu^½ Å in mass-weighted distance, and give 0.73 eV to phonons, so the emission peaks at 0.85 eV. Of that relaxation, 0.18 eV is the correction for the cell's size, mostly for the ions' polarisation beyond it. The motion and its forces are only those within the cell. By the forces that set off that motion, the phonons' mean energy is 18 meV, and so the Huang–Rhys factor is 41. That makes the band 0.27 eV wide at half its height in the cold, and 0.47 eV at 300 K. The two states' parabolas cross 0.25 eV up, which is the classical barrier to capture without light. Any error in HSE06's gap passes into these energies.", "These numbers aren't settled, and are only for information. Counted from the valence-band top, the runs put the level (+1/0) at 0.48 eV.", "With the Fermi level less than 0.06 eV below the conduction-band bottom its energy is below zero, so it would form until it had pushed the Fermi level back.", "The charge 0 is stable by only 0.22 eV, which is within this method's error, so it may not be stable at all. Only the nearest neighbours are listed, so longer bonds may be left out. HSE06 often makes so wide a gap too narrow, by a few tenths of an eV or, in the widest, by over 2 eV, so levels may lie further from one edge or both than is given, and one just inside the true gap may be missed. The edges' error also passes into the formation energies of charged states, and of those with a shallow or localised carrier."]}, "run_times": {"this_property": ["Our DFT code, r²SCAN single point (20 atoms, 18 k-points): 28 s on 4 vCPUs (AMD EPYC).", "Our DFT code, r²SCAN single point (20 atoms, 90 k-points): 13 s on 16 vCPUs (AMD EPYC).", "Our DFT code, r²SCAN single point with band energies, 3 runs (20 atoms, 18 k-points): from 12 s (bands at 24 k-points) to 17 s (bands at 60 k-points) on 16 vCPUs (AMD EPYC), summing to 42 s.", "Our DFT code, r²SCAN single point with band energies (20 atoms, 18 k-points, bands at 12 k-points): 42 s on 4 vCPUs (AMD EPYC).", "Our DFT code, HSE06 single point with band energies (20 atoms, 18 k-points, bands at 4 k-points): 1.8 min on 32 vCPUs (AMD EPYC).", "Our DFT code, r²SCAN single point with band energies (20 atoms, 40 k-points, bands at 4 k-points): 18 s on 4 vCPUs (AMD EPYC).", "Our DFT code, r²SCAN DFPT Γ-point phonons, permittivity and Born charges with their ground state (20 atoms, 40 k-points, further k-points of its own for the field's response): 3.2 min on 16 vCPUs (Intel Xeon).", "pydefect, finite-size charge corrections, 32 runs: 2 to 6 s each on 4 vCPUs (AMD EPYC), summing to 1.8 min.", "Its runs, timed or not, include those on the perfect crystal, and any on an element, but not those behind its hull of competing phases."]}}